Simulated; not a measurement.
{"formula": "Hg3BeTe4", "space_group": "I-42m", "property": "refractive index and optical absorption", "method": {"name": "r²SCAN+rVV10 by independent particles, moved to HSE06's gap, without excitons, local fields, phonons or spin–orbit coupling", "program": "dft", "known_error": "In our tests on 54 crystals with direct gaps over 1.2 eV, it missed the refractive index measured below the gap by 3% on average, while Abbe numbers were about a quarter too high, and absorption near the edge was often only half the measured."}, "notes": ["If p, d or f levels of Hg and Te form a band edge, spin–orbit coupling mixes them, which can shrink the spread between polarisations.", "The remaining notes are on the crystal's structure and ground state.", "The ground state's two gaps alone don't show whether spin–orbit coupling has inverted the bands.", "With spin–orbit coupling a gap in r²SCAN+rVV10 is usually too narrow, unless the bands are inverted, so it needn't be nearer the real one than the gap without."], "caution": "Some of these results are doubtful; see the notes after them.", "values": {"refractive_index_at_long_wavelengths": 3.24, "electronic_permittivity": 10.5, "refractive_index_at_589_nm": 3.92, "refractive_index_at_589_nm_by_polarisation": {"across c": 3.96, "along c": 3.85}, "birefringence_at_long_wavelengths": 0.071, "birefringence_at_589_nm": 0.117, "abbe_number": null, "onset_of_direct_absorption_at_1_per_μm_eV": 0.92, "onset_above_band_gap_eV": 0.06, "onset_of_direct_absorption_at_10_per_μm_eV": 2.07, "direct_absorption_at_589_nm_per_μm": 11, "efficiency_of_an_ideal_solar_cell_0.5_μm_thick_by_direct_absorption_percent": 26.4}, "structure": {"cell": {"a": 6.301, "c": 12.516}, "sites": [["Hg", "2a", 0, 0, 0], ["Hg", "4d", 0, 0.5, 0.25], ["Be", "2b", 0, 0, 0.5], ["Te", "8i", 0.2239, 0.2239, 0.386]], "relaxed_in": "r²SCAN+rVV10", "starting_structure": "a calculated one from the Alexandria database"}, "ground_state": {"method": "r²SCAN+rVV10", "program": "dft", "energy_above_hull_meV_per_atom": 14, "magnetic_order": "none"}, "notes_on_the_results": {"notes": ["Every transition is moved up by 0.42 eV, which makes the least direct gap 0.86 eV, as in HSE06. That is also its band gap.", "The transition across r²SCAN+rVV10's least direct gap, at Γ, is allowed: its Kane energy 2|p|²/m is 7.7 eV, as a mean over polarisations (12 across c and 0.00 along c). That is summed over the 2 transitions within about 0.03 eV of the lowest. Another strong transition lies only 0.12 eV higher, and isn't counted.", "Some polarisation reaches 1 per μm at 0.90 eV, and at 1.03 eV all of them do, a spread of 0.13 eV. By axis, it is first reached at 0.90 eV across c and 1.03 eV along c.", "Up to 8 eV, the mean ε₂, smoothed, has peaks of 13 at 2.6 eV, 10 at 4.2 eV and 9.0 at 5.3 eV.", "Light of 589 nm lies above the direct gap, so the index there is the real part of a complex one, which we haven't tested and which can change fast with the wavelength. The mean index rises by 0.3225 from 656 to 486 nm, for an Abbe number of 9.1, which doesn't count, since the crystal absorbs at or near those wavelengths.", "Sunlight (AM1.5G) offers 52.1 mA/cm² above the band gap of 0.86 eV, of which a film 500 nm thick on a mirror, with no reflection at its front, absorbs 49.7. With only the radiative loss of a perfect absorber with that gap, a film's efficiency would be 26.4%.", "Spin–orbit coupling, which is left out, narrows the least direct gap by 0.30 eV, and may move the onsets by as much. A solar cell's efficiency could be far from this one.", "The onsets share the error of HSE06's gap. In our tests on 27 semiconductors to which it gave under 1 eV, HSE06 missed the measured gap by 0.2 eV on average.", "The remaining notes are on the crystal's structure and ground state.", "In r²SCAN+rVV10, a gap as narrow as this crystal's is often half the real one, or less."]}, "run_times": {"this_property": ["HSE06 single point with band energies (8 atoms, 75 k-points, bands at 1 k-point): 49 s on 16 vCPUs (AMD EPYC).", "r²SCAN+rVV10 single point with independent-particle optics, 2 runs (8 atoms, 147 k-points): 26 s (1 k-point for the optics, 12 empty bands) and 2.3 min (44 empty bands) on 4 vCPUs (AMD EPYC).", "Together these used 24 vCPU-minutes."]}}